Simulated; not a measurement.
{"formula": "Fe2SiS4", "space_group": "Pnma", "property": "refractive index and optical absorption", "method": {"name": "r²SCAN by independent particles, moved to HSE06's gap, without excitons, local fields, phonons or spin–orbit coupling", "program": "dft", "known_error": "We have no test on magnets, and in our tests on 54 other crystals with direct gaps over 1.2 eV, it missed the refractive index measured below the gap by 3% on average."}, "notes": ["HSE06 can open a false gap in a magnetic chalcogenide, pnictide or intermetallic compound of V, Cr, Fe, Co or Ni that is really a metal, or make a real gap far too wide: in one of our tests three times the measured one.", "The onsets share the error of HSE06's gap. In our tests on 44 magnetic insulators of 3d metals, HSE06 missed the measured gap, mostly an edge of absorption, by 0.7 eV on average, and was usually too wide.", "Coordinates of k are in the reciprocal axes of the conventional cell.", "The remaining notes are on the crystal's structure and ground state.", "r²SCAN's large moments can open a gap in a chalcogenide or pnictide of Fe, Co or Ni that is really a metal, as FeSe is, though a real gap may also be over twice as wide.", "r²SCAN can choose the wrong magnetic order, or give one to a crystal that really has none."], "caution": "Some of these results are doubtful; see the notes after them.", "structure": {"cell": {"a": 12.31, "b": 7.134, "c": 5.802}, "sites": [["Fe", "4a", 0, 0, 0], ["Fe", "4c", 0.2283, 0.25, 0.4886], ["Si", "4c", 0.4122, 0.25, 0.9092], ["S", "4c", 0.0717, 0.25, 0.7396], ["S", "4c", 0.4083, 0.25, 0.2741], ["S", "8d", 0.1661, 0.5144, 0.2518]], "relaxed_in": "r²SCAN", "starting_structure": "a measured one from the Crystallography Open Database"}, "values": {"refractive_index_at_long_wavelengths": 2.58, "electronic_permittivity": 6.67, "refractive_index_at_589_nm": 2.82, "refractive_index_at_589_nm_by_polarisation": {"along a": 2.8, "along b": 2.83, "along c": 2.83}, "birefringence_at_long_wavelengths": 0.068, "birefringence_at_589_nm": 0.034, "abbe_number": null, "onset_of_direct_absorption_at_1_per_μm_eV": 2.32, "onset_above_band_gap_eV": 0.06, "onset_of_direct_absorption_at_10_per_μm_eV": 2.74, "direct_absorption_at_589_nm_per_μm": 0, "efficiency_of_an_ideal_solar_cell_0.5_μm_thick_by_direct_absorption_percent": 15.5}, "ground_state": {"method": "r²SCAN", "program": "dft", "energy_above_hull_meV_per_atom": 37, "magnetic_order": "antiferromagnetic"}, "notes_on_the_results": {"notes": ["Every transition is moved up by 1.74 eV, which makes the least direct gap 2.27 eV, as in HSE06. That is also its band gap.", "The transition across r²SCAN's least direct gap, at the zone-boundary point k = (0.5, 0, 0), is forbidden or nearly so: its Kane energy 2|p|²/m is under 0.01 eV. No transition at that point up to 3.0 eV higher has a mean Kane energy of 1 eV.", "Some polarisation reaches 1 per μm at 2.31 eV, and at 2.50 eV all of them do, a spread of 0.19 eV. By axis, it is first reached at 2.31 eV along a, 2.32 eV along b and 2.50 eV along c.", "Up to 9 eV, the mean ε₂, smoothed, has peaks of 2.7 at 2.9 eV and 5.6 at 3.6 eV.", "The mean index rises by 0.2934 from 656 to 486 nm, for an Abbe number of 6.2, which doesn't count, since the crystal absorbs at or near those wavelengths.", "Sunlight (AM1.5G) offers 9.5 mA/cm² above the band gap of 2.26 eV, of which a film 500 nm thick on a mirror, with no reflection at its front, absorbs 8.6. With only the radiative loss of a perfect absorber with that gap, a film's efficiency would be 15.5%. That is as uncertain as the absorption near the edge.", "The shift exceeds the gap that it corrects, so the strength of the absorption near the edge is uncertain. Where that absorption is strong, the index is uncertain too, even at long wavelengths. In a magnet one shift for all transitions is crude, and those within an ion's own shell, which colour many such crystals, are missing.", "The remaining notes are on the crystal's structure and ground state.", "Learned potentials relaxed some other structures of this formula and put them higher, and DFT didn't calculate them, so one may still be lower."]}, "run_times": {"this_property": ["HSE06 single point with band energies (28 atoms, 18 k-points, bands at 7 k-points, spin-polarised): 1.9 min on 16 vCPUs (AMD EPYC).", "r²SCAN single point with independent-particle optics, 2 runs (28 atoms, 80 k-points, spin-polarised): 2.1 min (1 k-point for the optics, 78 empty bands) and 40 min (141 empty bands) on 16 vCPUs (AMD EPYC).", "Together these used 12 vCPU-hours."]}}